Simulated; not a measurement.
{"formula": "Sr2CuAu6Al", "space_group": "C2/m", "property": "orbital make-up of the electronic states", "method": {"name": "r²SCAN, with Löwdin's projections of the states", "program": "our DFT code", "known_error": "In our tests on 61 crystals, our DFT code and VASP agreed within 0.05 eV on a centre and 1 point on a share nine times in ten, but another choice of orbitals often changes a share by 10 to 60% of itself, and typically moves a centre by 0.1 eV, or by 0.3 for an early metal's d and 0.7 for a metal's p."}, "notes": ["Our DFT code projects the states on free atoms' orbitals, made orthogonal by Löwdin's method, and our own script averages over energy, so counts and shares are approximate.", "A shell's centre is the mean energy of the middle 80% of its filled states, over all its element's atoms, and its marks are the means around their 10% and 90% points. Its count includes its share of the bonds, so a formally empty shell has one too.", "Energies are from the Fermi level, and states are counted down to −12 eV, or −17 for Al 3p. A shell may have gaps between its marks, so its centre is a mean and needn't be a level. Weight in a distant band can pull a mark far out, and the centre too.", "Densities of states are of both spins, and are converged to about 5%, except beside narrow peaks and in dips. Those at the Fermi level are averaged over about 0.1 eV, so beside a steep edge they take in its tail.", "The empty d shell of Sr is projected on for the shares, and not for the counts.", "The d shell of Sr is wide enough to take in part of the neighbours' states, so its weight at the Fermi level can be too high.", "These states are calculated without spin–orbit coupling, which would split Au 5d."], "caution": "Some of these results are doubtful; see the notes after them.", "values": {"filled_shells": {"Cu 3d": {"electrons_per_atom": 9.8, "centre_eV": -2.64, "lower_mark_eV": -4.5, "upper_mark_eV": -2.1}, "Au 5d": {"electrons_per_atom": 9.8, "centre_eV": -4.77, "lower_mark_eV": -6.2, "upper_mark_eV": -3.3}, "Al 3p": {"electrons_per_atom": 2.7, "centre_eV": -3.49, "lower_mark_eV": -7.0, "upper_mark_eV": -0.4}}, "states_at_the_fermi_level_per_eV_per_atom": 0.35, "mean_states_per_eV_per_atom_in_ranges_from_the_fermi_level": {"−1.5 to 0 eV": 0.29, "−0.3 to 0 eV": 0.35, "0 to 0.3 eV": 0.36, "0 to 1.5 eV": 0.42}, "shares_at_the_fermi_level_percent": {"Sr 4d": 23, "Au 5d": 15, "Al 3p": 15, "Cu 3d": 3, "the rest": 45}, "states_at_the_fermi_level_per_eV_per_atom_of_its_element": {"Sr 4d": 0.4, "Cu 3d": 0.11, "Au 5d": 0.086, "Al 3p": 0.51}}, "structure": {"cell": {"a": 12.557, "b": 5.667, "c": 8.558, "beta": 131.62}, "sites": [["Sr", "4i", 0.2594, 0, 0.8098], ["Cu", "2a", 0, 0, 0], ["Au", "4i", 0.248, 0, 0.3682], ["Au", "8j", 0.0121, 0.2461, 0.2667], ["Al", "2d", 0, 0.5, 0.5]], "relaxed_in": "r²SCAN", "starting_structure": "a calculated one from the Alexandria database"}, "ground_state": {"method": "r²SCAN", "program": "our DFT code", "energy_above_hull_meV_per_atom": 73, "magnetic_order": "none"}, "notes_on_the_results": {"notes": ["Within 1.5 eV of the Fermi level the density of states, per eV and atom and averaged over about 0.1 eV, is highest (0.53) at the upper end of that range. Within 1.5 eV of the Fermi level it is lowest (0.19) at −1.00 eV.", "The rest of the states lies in shells that aren't named, such as most elements' outer s, or in no orbital, as between the atoms. At the Fermi level it is so large that the named shells are a poor description. Most metals' empty p shells aren't projected on, so their neighbours' counts and shares take in part of that weight."]}, "run_times": {"this_property": ["Our DFT code, r²SCAN single point with density of states, 2 runs (10 atoms, 8×8×8 k-mesh, 14×14×14 k-mesh for the density of states): 93 s to 1.7 min each on 16 vCPUs.", "Of these, the runs added for the analysis of the shells (methods run: r²SCAN) used 25 vCPU-minutes.", "Of these, the runs added for the analysis of the Fermi level (methods run: r²SCAN) used 27 vCPU-minutes.", "A calculation may also rest on runs that weren't added for it."]}}